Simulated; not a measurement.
{"formula": "CsBr2F", "space_group": "P4/mmm", "property": "phonon spectrum", "method": {"name": "harmonic phonons by finite displacements in r²SCAN+rVV10", "program": "Our DFT code for the forces and phonopy 4.13 for the interpolation, with our own scripts for the force constants and sums", "known_error": "In our tests of r²SCAN, 11 of 136 crystals with a measured structure had an imaginary mode, and in 7 crystals whose lowest mode was at 20i to 73i cm⁻¹, VASP's lay within 9 cm⁻¹ of it."}, "notes": ["The force constants are from frozen waves at 15 distinct wavevectors, on a superlattice that is at least 22 Å across.", "The LO–TO splitting is from Born charges and ε∞ found by perturbation theory in our DFT code with r²SCAN.", "The optical frequencies at Γ are without the shift of the longitudinal modes.", "The zone's boundary is listed only where a wave doubles the cell.", "A negative frequency is an imaginary one.", "The remaining notes are on the crystal's structure and ground state.", "The gap of a halide in r²SCAN+rVV10 is typically 25 to 35% too narrow, by our tests."], "caution": "Some of these results are doubtful; see the notes after them.", "values": {"has_imaginary_modes": true, "most_imaginary_frequency_cm-1": -28, "most_imaginary_at": "M", "highest_frequency_cm-1": 323, "optical_frequencies_at_gamma_cm-1": [-25, 56, 56, 60, 103, 103, 162, 162, 278], "highest_longitudinal_frequency_at_gamma_cm-1": 299, "frequencies_at_zone_boundary_cm-1": {"M": [-28, 32, 33, 41, 41, 73, 73, 114, 114, 164, 164, 274], "X": [-24, 32, 37, 38, 56, 59, 92, 102, 115, 171, 202, 275], "Z": [10, 10, 42, 42, 49, 90, 93, 93, 173, 173, 257, 322], "R": [27, 41, 59, 59, 63, 81, 99, 103, 183, 213, 257, 292], "A": [33, 44, 44, 58, 58, 79, 105, 105, 177, 177, 256, 281]}, "dispersion_cm-1": {"(ζ, 0, 0)": {"ζ = 0": [-25, 0, 0, 0, 56, 60, 62, 103, 103, 162, 193, 278], "ζ = 1/8*": [-46, -7, 16, 25, 56, 58, 66, 103, 105, 163, 194, 278], "ζ = 1/6*": [-47, -3, 21, 32, 57, 57, 69, 103, 106, 164, 196, 278], "ζ = 1/4": [-24, 15, 28, 43, 53, 58, 77, 102, 110, 166, 198, 277], "ζ = 3/8*": [25, 31, 36, 45, 53, 59, 87, 102, 114, 169, 201, 276], "ζ = 1/2": [-24, 32, 37, 38, 56, 59, 92, 102, 115, 171, 202, 275]}, "(ζ, ζ, 0)": {"ζ = 0": [-25, 0, 0, 0, 56, 60, 62, 103, 103, 162, 193, 278], "ζ = 1/8*": [-56, -8, 17, 34, 56, 59, 69, 105, 105, 162, 196, 278], "ζ = 1/4": [-25, 20, 31, 47, 49, 65, 80, 109, 109, 164, 189, 276], "ζ = 3/8*": [-13, 30, 37, 39, 50, 71, 77, 112, 113, 164, 174, 274], "ζ = 1/2": [-28, 32, 33, 41, 41, 73, 73, 114, 114, 164, 164, 274]}, "(0, 0, ζ)": {"ζ = 0": [0, 0, 0, 56, 56, 60, 103, 103, 162, 162, 278, 299], "ζ = 1/8*": [3, 3, 29, 54, 54, 63, 101, 101, 164, 164, 276, 308], "ζ = 1/4*": [6, 6, 43, 50, 50, 74, 97, 97, 168, 168, 271, 321], "ζ = 3/8*": [9, 9, 45, 45, 48, 85, 94, 94, 172, 172, 262, 323], "ζ = 1/2": [10, 10, 42, 42, 49, 90, 93, 93, 173, 173, 257, 322]}}, "density_of_states": {"bin_width_cm-1": 20, "percent_of_modes": [1, 14, 23, 8, 10, 12, 0, 0, 10, 5, 2, 1, 4, 6, 2, 1, 0], "percent_imaginary": 0.2}, "mean_frequency_cm-1": null, "zero_point_energy_meV_per_atom": null, "vibrational_entropy_J_per_K_mol_atoms": null, "isochoric_heat_capacity_J_per_K_mol_atoms": null}, "structure": {"cell": {"a": 4.199, "c": 7.296}, "sites": [["Cs", "1a", 0, 0, 0], ["Br", "2h", 0.5, 0.5, 0.3378], ["F", "1c", 0.5, 0.5, 0]], "relaxed_in": "r²SCAN+rVV10", "starting_structure": "a calculated one from the Materials Project"}, "ground_state": {"method": "r²SCAN+rVV10", "program": "our DFT code", "energy_above_hull_meV_per_atom": 11, "magnetic_order": "none"}, "notes_on_the_results": {"notes": ["There are imaginary modes at 6 of the 15 wavevectors that were calculated. The lowest calculated mode is 28i cm⁻¹ at M. It has 100% of its kinetic energy on F, and moves the atoms mostly along c. F moves furthest. So the crystal would distort at 0 K, unless zero-point motion prevents it. Heat can make such a structure stable, which harmonic phonons can't show. The interpolation between the waves goes down to 55i cm⁻¹, which may be its own error.", "The sums over the modes don't count as values, since they need every mode to be real. With every imaginary mode, which is 0.2% of all, taken as a real one of the same size, the sums over the zone give a mean frequency of 112 cm⁻¹, a zero-point energy of 20.9 meV per atom, and at 298 K an entropy of 47.1 and a heat capacity of 24.1 J/(K·mol of atoms).", "The dispersion's lines are in the reciprocal axes of the conventional cell, and run from Γ up to the wave that doubles the primitive cell. A point with * is interpolated, which is least sure for the lowest branches, and can make a real mode imaginary. At ζ = 0 the longitudinal modes have their shift for that direction. A mode with * that lies below the lowest calculated one may be the interpolation's own error. Here the interpolation may well make the lowest modes too soft."]}, "run_times": {"this_property": ["Our DFT code, r²SCAN+rVV10 single point, 7 runs (4 atoms, 256 k-points): 9 to 26 s each on 4 vCPUs (AMD EPYC), summing to 2.0 min.", "Our DFT code, r²SCAN+rVV10 single point, 38 runs: from 8 s (8 atoms, 128 k-points) to 34 s (32 atoms, 32 k-points) on 16 vCPUs (AMD EPYC), summing to 11 min.", "Our DFT code, r²SCAN DFPT permittivity and Born charges with their ground state (4 atoms, 128 k-points, 864-point k-mesh for the density and further k-points of its own for the field's response): 61 s on 4 vCPUs (AMD EPYC).", "phonopy, phonon spectrum and thermal properties from given force constants (4 atoms): 2 s on 4 vCPUs (AMD EPYC).", "phonopy, phonon density of states from given force constants (4 atoms): 2 s on 4 vCPUs (AMD EPYC).", "phonopy, phonon dispersion from given force constants (4 atoms): 2 s on 4 vCPUs (AMD EPYC).", "Together these used 3.3 vCPU-hours."]}}